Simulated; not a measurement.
{"formula": "NaMgMn2O4", "space_group": "P-1", "property": "effective masses", "method": {"name": "r²SCAN+U without spin–orbit coupling or phonons, as the bare bands' conductivity masses, averaged over each edge's carriers at 300 K", "program": "Our DFT code and BoltzTraP2 26.3.1"}, "notes": ["A carrier's mass is the harmonic mean over directions.", "The distance to the next band is the least at one k-point, among the states within 0.1 eV of the edge.", "The moments are held in their order, which a real crystal may have lost at 300 K. Another order, even of nearly the same energy, can halve or double a heavy mass.", "Values are capped at 50 mₑ. A heavier mass is only rough, and the interpolation's noise can make it far too light.", "These masses can depend strongly on the U, and with the same U two codes differed by a quarter in one of our tests. Real carriers in such a crystal may hop as small polarons, which are left out.", "The remaining notes are on the crystal's structure and ground state.", "In our tests on oxides of divalent Mn or Ni, the gap in r²SCAN with a U was mostly too narrow, by up to 1.8 eV.", "r²SCAN+U can choose the wrong magnetic order, or give one to a crystal that really has none."], "caution": "Some of these results are doubtful; see the notes after them.", "values": {"electron_mass_mₑ": 3.2, "electron_masses_by_direction_mₑ": {"at 11° from [101]": 1.5, "at 7° from b": 4.2, "at 30° from a": 47}, "electron_density_of_states_mass_mₑ": 5.7, "effective_density_of_conduction_states_at_300_K_per_cm3": 3.4e+20, "distance_to_the_next_conduction_band_of_its_spin_eV": 1.48, "hole_mass_mₑ": 2.1, "hole_masses_by_direction_mₑ": {"at 4° from [101]": 0.74, "at 8° from the normal to the ac plane": 8.8, "at 29° from a": "over 50"}, "hole_density_of_states_mass_mₑ": 6.1, "effective_density_of_valence_states_at_300_K_per_cm3": 3.8e+20, "distance_to_the_next_valence_band_of_its_spin_eV": 0.34}, "structure": {"cell": {"a": 3.097, "b": 5.25, "c": 5.348, "alpha": 107.21, "beta": 92.16, "gamma": 92.4}, "sites": [["Na", "1a", 0, 0, 0], ["Mg", "1f", 0.5, 0, 0.5], ["Mn", "1e", 0.5, 0.5, 0], ["Mn", "1g", 0, 0.5, 0.5], ["O", "2i", 0.0034, 0.2569, 0.7199], ["O", "2i", 0.4553, 0.7301, 0.7219]], "relaxed_in": "r²SCAN+U (U = 1.7 eV on Mn)", "starting_structure": "a calculated one from the Materials Project"}, "ground_state": {"method": "r²SCAN+U", "program": "our DFT code", "energy_above_hull_meV_per_atom": 33, "magnetic_order": "antiferromagnetic"}, "repeats": [{"of": "a calculation of effective masses", "report": ["Carrier masses, on the structure that our DFT code relaxed, by BoltzTraP2 on VASP's bands in r²SCAN+U without spin–orbit coupling, whose gap is 1.53 eV. They are averaged over the carriers in all of a band edge's valleys at 300 K, with one relaxation time.", "Electrons: 1.53 mₑ at 11° from [101], 4.28 at 8° from b and 51 at 30° from a, with a harmonic mean of 3.30. Their density-of-states mass, with all bands and valleys, is 5.82 mₑ. At the edge's own wavevector, the next band of its spin lies 1.71 eV higher. Among the states within 0.1 eV of the edge, that vertical distance falls to about 1.33 eV.", "Holes: 0.77 mₑ at 4° from [101], 9.26 at 8° from the normal to the ac plane and 430 at 29° from a, with a harmonic mean of 2.13. Their density-of-states mass, with all bands and valleys, is 6.34 mₑ. At the edge's own wavevector, the next band of its spin lies 0.50 eV lower. Among the states within 0.1 eV of the edge, that vertical distance falls to about 0.40 eV.", "A mass over 50 mₑ is only rough, and the interpolation's noise can make it far too light.", "The magnetic cell is twice as large as the crystal's primitive cell. That folds the bands, so the next band can be the same one, brought from another wavevector.", "Each run chooses its own uniform k-mesh, which here has 336 points, so part of any difference from another run may be the mesh's.", "These masses can depend strongly on the U, and with the same U two codes differed by a quarter in one of our tests. Real carriers in such a crystal may hop as small polarons, which are left out.", "VASP can't search for the lowest filling of the d orbitals, so it was started from the one that our DFT code found, and kept that."], "run_times": {"this_calculation": ["Our DFT code, r²SCAN+U single point, 3 runs (16 atoms, spin-polarised): from 5 s (64 k-points) to 17 s (252 k-points) on 16 vCPUs, summing to 33 s.", "Our DFT code, r²SCAN+U single point, 2 runs (16 atoms, 36 k-points, spin-polarised, light settings): 11 to 13 s each on 4 vCPUs (Intel Xeon).", "Our DFT code, r²SCAN+U search for the lowest filling of the orbitals, 2 runs (16 atoms, 18 k-points, spin-polarised, light settings): 19 to 20 s each on 4 vCPUs (Intel Xeon).", "BoltzTraP2, band interpolation and Boltzmann transport (16 atoms, 6 bands, 695 irreducible k-points): 17 s on 4 vCPUs (AMD EPYC)."]}}], "notes_on_the_results": {"notes": ["Holes: 0.74 mₑ at 4° from [101], 8.76 at 8° from the normal to the ac plane and 340 at 29° from a, with a harmonic mean of 2.05. Their density-of-states mass, with all bands and valleys, is 6.07 mₑ. At the edge's own wavevector, the next band of its spin lies 0.44 eV lower. Among the states within 0.1 eV of the edge, that vertical distance falls to about 0.34 eV.", "The gap of these bands, 1.50 eV, is well under HSE06's, 2.81, but HSE06 can overstate the gaps of such compounds, so either may be the nearer.", "The magnetic cell is twice as large as the crystal's primitive cell. That folds the bands, so the next band can be the same one, brought from another wavevector."], "on_the_method": {"known_error": "We have no test on magnets or on bands as narrow as its electrons', whose masses depend strongly on the functional and the U, and whose real carriers often hop as small polarons."}}, "run_times": {"this_property": ["Our DFT code, r²SCAN+U single point with band energies, 6 runs (16 atoms, 252 k-points, spin-polarised): from 18 s (bands at 1 k-point) to 48 s (bands at 320 k-points) on 16 vCPUs, summing to 3.3 min.", "BoltzTraP2, band interpolation and Boltzmann transport (16 atoms, 6 bands, 703 irreducible k-points): 20 s on 4 vCPUs (AMD EPYC).", "Together these used 54 vCPU-minutes."]}}